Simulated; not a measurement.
{"formula": "RbGd(SeO4)2", "space_group": "C2/m", "property": "relaxed structure and formation energy", "method": {"name": "r²SCAN", "program": "dft", "known_error": "On oxides and halides in our tests, it missed measured formation enthalpies by 0.07 eV per atom and volumes by 1% on average. Its competing phases and elements may have used any of our builds. Put on one zero, their energies agreed within 0.13 meV per atom in nine of ten, but about one magnetic run in fifty ended in another state."}, "notes": ["A learned potential took the relaxation's first steps, and DFT finished it. No distortion of lower symmetry was looked for, except any that an order of spins or orbitals brings, so the crystal may be unstable against one.", "The hull is built from a list of measured and predicted phases of these elements, in the same method. Most of those were relaxed by a learned potential and then loosely by DFT, which in a few left the potential's cell as it was.", "A label such as O1 counts that element's sites, in the structure's order.", "The gap in r²SCAN is typically 20 to 30% too narrow, by our tests.", "r²SCAN can choose the wrong magnetic order, or give one to a crystal that really has none."], "caution": "Some of these results are doubtful; see the notes after them.", "structure": {"cell": {"a": 9.061, "b": 5.788, "c": 8.591, "beta": 93.74}, "sites": [["Rb", "2a", 0, 0, 0], ["Gd", "2c", 0, 0, 0.5], ["Se", "4i", 0.3725, 0, 0.7185], ["O", "4i", 0.2438, 0, 0.5737], ["O", "4i", 0.3093, 0, 0.8898], ["O", "8j", 0.0239, 0.2685, 0.3051]], "relaxed_in": "r²SCAN", "before_relaxation": {"source": "a guess, made by putting other elements into another crystal's structure, and relaxing or resizing it with learned potentials", "space_group": "C2/m", "cell": {"a": 9.182, "b": 5.769, "c": 8.676, "beta": 93.46}, "sites": [["Rb", "2a", 0, 0, 0], ["Gd", "2c", 0, 0, 0.5], ["Se", "4i", 0.3701, 0, 0.7221], ["O", "4i", 0.2363, 0, 0.5856], ["O", "4i", 0.3155, 0, 0.8965], ["O", "8j", 0.0286, 0.2675, 0.3075]]}}, "values": {"formation_energy_eV_per_atom": -1.662, "energy_above_hull_meV_per_atom": 0, "cohesive_energy_eV_per_atom": 4.37, "band_gap_eV": 4.78, "gap_is_direct": false, "least_direct_gap_eV": 4.81, "density_g_per_cm3": 3.91, "volume_Å3_per_atom": 18.73, "magnetic_order": "ferromagnetic", "kind_of_order_is_decided_in_this_method": false, "net_moment_μB_per_formula_unit": 7.0, "dimensions_of_bonding": 3, "is_polar": false, "nearest_neighbours_Å": {"Se–O": 1.61, "Gd–O": 2.26, "Rb–O": 3.02}, "neighbours": {"Rb": "10 O (2 at 3.02, 4 at 3.04 and 4 at 3.47 Å)", "Gd": "6 O (2 at 2.26 and 4 at 2.30 Å) [GdO₆ octahedron, angles 85 to 95°]", "Se": "4 O (1 at 1.61, 1 at 1.65 and 2 at 1.66 Å) [SeO₄ tetrahedron, angles 107 to 114°]", "O1": "1 Se at 1.65 Å and 1 Gd at 2.26 Å", "O2": "1 Se at 1.61 Å and 3 Rb (1 at 3.02 and 2 at 3.47 Å)", "O3": "1 Se at 1.66 Å, 1 Gd at 2.30 Å and 1 Rb at 3.04 Å"}, "lowest_mixture_of_other_formulas": [{"formula": "Gd2(SeO4)3", "space_group": "R-3c", "share_of_atoms": 0.708, "formation_energy_eV_per_atom": -1.682, "structure_is_by_analogy": true}, {"formula": "Rb2SeO4", "space_group": "Pnma", "share_of_atoms": 0.292, "formation_energy_eV_per_atom": -1.547, "structure_is_from": "the Materials Project"}], "energy_above_that_mixture_meV_per_atom": -19}, "notes_on_the_results": {"notes": ["Another state ties with parallel spins, which are shown by convention.", "The lowest orders that were compared lie within 1 meV per magnetic atom of each other, so in this method the crystal would order only below about 10 K, if at all, unless other pairs of spins couple more strongly.", "Through its 6 O, Gd shares corners with 6 Se. Through its 4 O, Se shares corners with 3 Gd. That count leaves out Rb.", "The formation energy is relative to bcc Rb, ferromagnetic hcp Gd, trigonal Se and O₂ molecules.", "Learned potentials relaxed some other structures of this formula and put them higher, and DFT didn't calculate them, so one may still be lower.", "The magnetic order is undecided, since the lowest states are too close to rank with confidence.", "The gap depends on the order: in r²SCAN and on the same k-points, another state, with opposed spins and no net moment, has a gap that is 0.07 eV wider.", "The band gap is indirect, from a point near k = (1, 0.17, 0) to Γ. Both edges of the gap belong to the majority spin. The least direct gap within one spin lies at Γ. Here k is in the reciprocal axes of the conventional cell."]}, "run_times": {"relaxation_and_ground_state": ["The learned potential PET-OMat, first guess at the structure, which DFT may not use (12 atoms): 7 s on 4 vCPUs (Intel Xeon).", "r²SCAN single point, 5 runs (12 atoms, spin-polarised): from 14 s (50 k-points, light settings) to 23 s (48 k-points) on 4 vCPUs (Intel Xeon), summing to 87 s.", "r²SCAN single point, 8 runs (spin-polarised): from 5 s (24 atoms, 24 k-points, light settings) to 35 s (24 atoms, 96 k-points) on 16 vCPUs, summing to 1.9 min.", "r²SCAN relaxation (12 atoms, 48 k-points, spin-polarised, 8 steps): 16 s on 16 vCPUs (Intel Xeon).", "r²SCAN single point with band energies, 3 runs (12 atoms, 192 k-points, spin-polarised): from 18 s (bands at 15 k-points) to 24 s (bands at 79 k-points) on 16 vCPUs (Intel Xeon), summing to 65 s.", "Together these used 58 vCPU-minutes."]}}